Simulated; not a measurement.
{"formula": "WTe2", "space_group": "P-6m2", "property": "relaxed structure and formation energy", "method": {"name": "r²SCAN+rVV10", "program": "our DFT code", "known_error": "On layered crystals in our tests, it missed measured formation enthalpies by 0.08 eV per atom and volumes by 1.9% on average. Its competing phases and elements may have used any of our builds. Put on one zero, their energies agreed within 0.13 meV per atom in nine of ten, but about one magnetic run in fifty ended in another state."}, "notes": ["A learned potential took the relaxation's first steps, and DFT finished it. No distortion of lower symmetry was looked for, except any that an order of spins or orbitals brings, so the crystal may be unstable against one.", "The values with spin–orbit coupling rest on a further run, with no atom moved. All the others leave it out. In our tests on six compounds, our DFT code and VASP differed by 0.01 eV per atom on average in the coupling's effect on the formation energy.", "The hull is built from a list of measured and predicted phases of these elements, in the same method. Most of those were relaxed by a learned potential and then loosely by DFT, which in a few left the potential's cell as it was.", "In our tests the cohesive energies of 22 transition metals missed by 0.4 eV per atom on average, and a compound carries its elements' errors in proportion.", "A label such as W1 counts that element's sites, in the structure's order.", "The formation energy is relative to bcc W and trigonal Te.", "Without spin–orbit coupling, a narrow gap in r²SCAN+rVV10 of a compound of Sb, Te, Hg or Tl can be too wide as well as too narrow.", "With spin–orbit coupling a gap in r²SCAN+rVV10 is usually too narrow, so it needn't be nearer the real one than the gap without."], "caution": "Some of these results are doubtful; see the notes after them.", "structure": {"cell": {"a": 3.538, "c": 22.061}, "sites": [["W", "1a", 0, 0, 0], ["W", "2h", "1/3", "2/3", 0.3222], ["Te", "2g", 0, 0, 0.2406], ["Te", "2g", 0, 0, 0.4038], ["Te", "2h", "1/3", "2/3", 0.0816]], "relaxed_in": "r²SCAN+rVV10", "before_relaxation": {"source": "a calculated one from the Alexandria database", "space_group": "P-6m2", "cell": {"a": 3.555, "c": 23.263}, "sites": [["W", "1a", 0, 0, 0], ["W", "2h", "1/3", "2/3", 0.3212], ["Te", "2g", 0, 0, 0.243], ["Te", "2g", 0, 0, 0.3993], ["Te", "2h", "1/3", "2/3", 0.0782]]}}, "values": {"formation_energy_eV_per_atom": -0.073, "energy_above_hull_meV_per_atom": 42, "cohesive_energy_eV_per_atom": 4.54, "band_gap_eV": 1.02, "gap_is_direct": false, "least_direct_gap_eV": 1.1, "density_g_per_cm3": 9.15, "volume_Å3_per_atom": 26.57, "magnetic_order": "none", "formation_energy_with_spin_orbit_eV_per_atom": -0.042, "band_gap_with_spin_orbit_eV": 0.77, "least_direct_gap_with_spin_orbit_eV": 0.81, "dimensions_of_bonding": 2, "is_polar": false, "nearest_neighbours_Å": {"W–Te": 2.72}, "neighbours": {"W1": "6 Te at 2.72 Å and 6 W at 3.54 Å [WTe₆ trigonal prism]", "W2": "6 Te at 2.72 Å and 6 W at 3.54 Å [WTe₆ trigonal prism]", "Te1": "3 W at 2.72 Å", "Te2": "3 W at 2.72 Å", "Te3": "3 W at 2.72 Å"}, "lowest_mixture_of_other_formulas": [{"formula": "W3Te4", "space_group": "R-3", "share_of_atoms": 0.778, "formation_energy_eV_per_atom": -0.055, "structure_is_by_analogy": true}, {"formula": "Te", "share_of_atoms": 0.222}], "energy_above_that_mixture_meV_per_atom": -30}, "measured": ["Measured on Te2W (Pmn21): band gap 0.07 eV (nanostructure, 1 layer, micro-focus laser ARPES at 30-40 K).", "Measured on WTe2 (1T', 6-layer polytype): band gap 0.06 eV (quantum spin Hall monolayer on bilayer graphene/6H-SiC, scanning tunneling spectroscopy).", "Measured on WTe2 (1T'): band gap 0.06 eV (monolayer, film, epitaxial, approximate, spin-orbit gap, STS and ARPES).", "Measured on WTe2 (orthorhombic, Pmn21): density 9.43 g/cm³ (298 K).", "Measured on WTe2 (Pmn21): density 9.43 g/cm³.", "Measured on WTe2 (orthorhombic, Pmn21): density 9.49 g/cm³.", "Measured on WTe2 (Pmn21): formation enthalpy -38 kJ/mol, or -0.131 eV/atom (single crystal, 298.15 K, fluorine combustion calorimetry).", "Measured on WTe2 (Pmn21): formation enthalpy -38 kJ/mol (single crystal, 298.15 K, fluorine combustion calorimetry)."], "notes_on_the_results": {"notes": ["In a separate calculation of its elastic constants at 0 K, a strain lowered the structure's energy, so it came out mechanically unstable. These values are for it undistorted.", "Through its 6 Te, each W shares edges with 6 W.", "The strongest bonds, judged by their lengths, form layers, and the shortest contact between those is Te–Te at 4.06 Å.", "The crystal lies 42 meV per atom above another structure of this formula, one from the Materials Project in space group Pmn2_1. That structure has a formation energy of −0.115 eV per atom and 26.3 Å³ per atom, and is listed with 12 atoms in its primitive cell. On its own mesh of k-points, that structure's gap is zero in r²SCAN+rVV10. The Materials Project or the COD lists a sample in that space group.", "No moments survive from a start with parallel spins.", "The band gap is indirect, from H to a point near k = (0.2, 0.19, 0). The least direct gap lies at H. Here k is in the reciprocal axes of the conventional cell."]}, "run_times": {"relaxation_and_ground_state": ["The learned potential PET-MAD, first guess at the structure, which DFT may not use (9 atoms): 12 s on 4 vCPUs (Intel Xeon).", "Our DFT code, r²SCAN+rVV10 single point, 2 runs (9 atoms): 7 s (36 k-points) and 17 s (49 k-points, spin-polarised) on 4 vCPUs (AMD EPYC).", "Our DFT code, r²SCAN+rVV10 relaxation (9 atoms, 49 k-points, 7 steps): 19 s on 4 vCPUs (AMD EPYC).", "Our DFT code, r²SCAN+rVV10 relaxation (9 atoms, 242 k-points, 2 steps): 11 s on 16 vCPUs (AMD EPYC).", "Our DFT code, r²SCAN+rVV10 single point with band energies, 3 runs (9 atoms, 49 k-points): from 12 s (bands at 14 k-points) to 16 s (bands at 25 k-points) on 4 vCPUs (AMD EPYC), summing to 42 s.", "Our DFT code, r²SCAN+rVV10+SOC single point with band energies, 2 runs (9 atoms, 36 k-points): 16 s (with a search for the band edges over many further k-points) and 17 s (bands at 11 k-points) on 16 vCPUs (AMD EPYC).", "Together these used 18 vCPU-minutes."]}}